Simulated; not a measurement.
{"formula": "Cs2Al2Si3O10", "space_group": "Fdd2", "property": "electric field gradients and quadrupole couplings", "method": {"name": "r²SCAN", "program": "dft", "known_error": "In our tests on 74 crystals, 83 quadrupole couplings of various elements lay typically 10% from the measured ones, and within 25% four times in five, though small ones can be far off."}, "notes": ["The gradients are for atoms at rest. Vzz is the tensor's principal value of largest size. A coupling is the size of eQVzz/h, for the isotope's tabulated quadrupole moment Q (Stone, IAEA, INDC(NDS)-0833, 2021). A site's number counts its element's sites in the structure's order.", "The remaining notes are on the crystal's structure and ground state.", "The gap in r²SCAN is typically 20 to 30% too narrow, by our tests."], "caution": "Some of these results are doubtful; see the notes after them.", "structure": {"cell": {"a": 17.916, "b": 19.001, "c": 6.565}, "sites": [["Cs", "16b", 0.0447, 0.1932, 0], ["Al", "16b", 0.0442, 0.0892, 0.494], ["Si", "8a", 0, 0, 0.8777], ["Si", "16b", 0.0965, 0.4608, 0.7532], ["O", "16b", 0.0455, 0.0564, 0.7432], ["O", "16b", 0.0471, 0.4132, 0.9041], ["O", "16b", 0.0595, 0.4579, 0.5229], ["O", "16b", 0.0702, 0.1781, 0.4876], ["O", "16b", 0.1027, 0.0414, 0.3305]], "relaxed_in": "r²SCAN", "starting_structure": "a calculated one from the Materials Project"}, "values": {"sites": {"Cs": {"Vzz_1e21_V_per_m2": 3.17, "asymmetry": 0.39, "isotope": "133Cs", "quadrupole_coupling_size_MHz": 0.263, "highest_NQR_line_MHz": 0.055}, "Al": {"Vzz_1e21_V_per_m2": 0.29, "asymmetry": 0.98, "isotope": "27Al", "quadrupole_coupling_size_MHz": 1.01, "highest_NQR_line_MHz": 0.268}, "Si1": {"Vzz_1e21_V_per_m2": 1.98, "asymmetry": 0.46}, "Si2": {"Vzz_1e21_V_per_m2": 1.85, "asymmetry": 0.08}, "O1": {"Vzz_1e21_V_per_m2": 6.26, "asymmetry": 0.12, "isotope": "17O", "quadrupole_coupling_size_MHz": 3.88, "highest_NQR_line_MHz": 1.16}, "O2": {"Vzz_1e21_V_per_m2": 5.59, "asymmetry": 0.27, "isotope": "17O", "quadrupole_coupling_size_MHz": 3.46, "highest_NQR_line_MHz": 1.02}, "O3": {"Vzz_1e21_V_per_m2": 8.4, "asymmetry": 0.24, "isotope": "17O", "quadrupole_coupling_size_MHz": 5.2, "highest_NQR_line_MHz": 1.54}, "O4": {"Vzz_1e21_V_per_m2": 5.28, "asymmetry": 0.3, "isotope": "17O", "quadrupole_coupling_size_MHz": 3.27, "highest_NQR_line_MHz": 0.963}, "O5": {"Vzz_1e21_V_per_m2": 5.53, "asymmetry": 0.27, "isotope": "17O", "quadrupole_coupling_size_MHz": 3.43, "highest_NQR_line_MHz": 1.01}}}, "ground_state": {"method": "r²SCAN", "program": "dft", "energy_above_hull_meV_per_atom": 13, "magnetic_order": "none"}, "notes_on_the_results": {"notes": ["By Löwdin's projections, Al's p orbital along the axis of Vzz holds 0.39 electrons, and the two across it 0.39 each on average. These counts move charge from anions to cations, so they compare only between sites with like neighbours, and to about 0.03 electron. In our tests an imbalance of under 0.2 electron followed the gradient poorly.", "Where the asymmetry is near 1, Vzz's sign and axis say little."]}, "run_times": {"this_property": ["r²SCAN single point with electric field gradients (34 atoms, 81 k-points): 17 s on 16 vCPUs (AMD EPYC).", "r²SCAN single point (34 atoms, 81 k-points): 24 s on 16 vCPUs (AMD EPYC).", "Together these used 11 vCPU-minutes."]}}